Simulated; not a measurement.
{"formula": "SrAu2(NH3)2", "space_group": "C2/m", "property": "relaxed structure and formation energy", "method": {"name": "r²SCAN+rVV10", "program": "our DFT code", "known_error": "On layered crystals in our tests, it missed measured formation enthalpies by 0.08 eV per atom and volumes by 1.9% on average. Its competing phases and elements may have used any of our builds. Put on one zero, their energies agreed within 0.13 meV per atom in nine of ten, but about one magnetic run in fifty ended in another state."}, "notes": ["The values with spin–orbit coupling rest on a further run, with no atom moved. All the others leave it out. In our tests on six compounds, our DFT code and VASP differed by 0.01 eV per atom on average in the coupling's effect on the formation energy.", "The hull is built from a list of measured and predicted phases of these elements, in the same method. Most of those were relaxed by a learned potential and then loosely by DFT, which in a few left the potential's cell as it was.", "In our tests the cohesive energies of 22 transition metals missed by 0.4 eV per atom on average, and a compound carries its elements' errors in proportion.", "The formation energy leaves out zero-point energy, which matters with so much hydrogen, and in our tests those of compounds rich in N–H bonds lay 0.06 to 0.19 eV per atom below their measured enthalpies.", "A label such as H1 counts that element's sites, in the structure's order.", "Our list of phases has no other structure of this formula, so none was compared."], "caution": "Some of these results are doubtful; see the notes after them.", "values": {"formation_energy_eV_per_atom": -0.386, "energy_above_hull_meV_per_atom": 85, "cohesive_energy_eV_per_atom": 3.4, "band_gap_eV": 0.0, "states_at_fermi_level_per_eV_per_atom": 0.008, "unenhanced_sommerfeld_coefficient_mJ_per_K2_per_mol_of_atoms": 0.019, "density_g_per_cm3": 5.95, "volume_Å3_per_atom": 13.08, "magnetic_order": "none", "formation_energy_with_spin_orbit_eV_per_atom": -0.372, "band_gap_with_spin_orbit_eV": 0.0, "states_at_fermi_level_with_spin_orbit_per_eV_per_atom": 0.009, "dimensions_of_bonding": 2, "is_polar": false, "nearest_neighbours_Å": {"N–H": 1.02, "Sr–N": 2.68, "Au–Au": 2.86}, "neighbours": {"Sr": "2 N at 2.68 Å (180° apart) and 6 Au (4 at 3.17 and 2 at 3.27 Å)", "Au": "2 Au at 2.86 Å (116° apart) and 3 Sr (2 at 3.17 and 1 at 3.27 Å)", "N": "3 H (1 at 1.02 and 2 at 1.03 Å) and 1 Sr at 2.68 Å", "H1": "1 N at 1.02 Å, facing 2 N at 2.69 Å (N–H···N 114°)", "H2": "1 N at 1.03 Å"}, "lowest_mixture_of_other_formulas": [{"formula": "NH3", "space_group": "P2_13", "share_of_atoms": 0.727, "formation_energy_eV_per_atom": -0.365, "structure_is_from": "the Materials Project"}, {"formula": "SrAu2", "space_group": "Imma", "share_of_atoms": 0.273, "formation_energy_eV_per_atom": -0.754, "structure_is_from": "the Materials Project"}], "energy_above_that_mixture_meV_per_atom": 85}, "structure": {"cell": {"a": 10.473, "b": 4.858, "c": 6.231, "beta": 114.79}, "sites": [["Sr", "2a", 0, 0, 0], ["Au", "4i", 0.3281, 0, 0.0745], ["N", "4i", 0.1412, 0, 0.4719], ["H", "4i", 0.2477, 0, 0.5289], ["H", "8j", 0.1224, 0.1658, 0.5567]], "relaxed_in": "r²SCAN+rVV10", "before_relaxation": {"source": "a calculated one from the Alexandria database", "space_group": "P-1", "cell": {"a": 4.758, "b": 6.161, "c": 6.198, "alpha": 74.36, "beta": 87.24, "gamma": 67.46}, "sites": [["Sr", "1a", 0, 0, 0], ["Au", "2i", 0.3166, 0.3586, 0.0671], ["N", "2i", 0.13, 0.7519, 0.4349], ["H", "2i", 0.0345, 0.2525, 0.4509], ["H", "2i", 0.2284, 0.5785, 0.4149], ["H", "2i", 0.2939, 0.7743, 0.5191]]}}, "notes_on_the_results": {"notes": ["DFT reaches this structure both by itself and after a learned potential has taken the relaxation's first steps. No distortion of lower symmetry was looked for, except any that an order of spins or orbitals brings, so the crystal may be unstable against one.", "The states at the Fermi level are averaged over about 0.1 eV. The mesh of k-points doesn't resolve so few, so they and the Sommerfeld coefficient are only rough.", "The crystal's relaxation began in space group P-1 with 11 atoms in the primitive cell, and ended within 0.03 Å of the higher symmetry of space group C2/m.", "The strongest bonds, judged by their lengths, form layers, and the shortest contact between those is H–H at 2.32 Å. Between atoms other than H it is N–N at 3.12 Å.", "The formation energy is relative to fcc Sr (ferromagnetic in r²SCAN+rVV10, unlike the real metal; the moments lower that metal by about 8 meV per Sr atom), fcc Au, N₂ molecules and H₂ molecules.", "No lower state came from starting with parallel spins.", "It has no gap, as the valence and conduction bands overlap, by at least 0.11 eV.", "With spin–orbit coupling it has no gap, as the valence and conduction bands overlap by at least 0.10 eV. Without it there is none, as they overlap by at least 0.11 eV. The two overlaps come from different k-points, so a change in them needn't all be the coupling's.", "Its bands, in r²SCAN+rVV10, touch or overlap only slightly, and that functional can close a real gap."]}, "run_times": {"relaxation_and_ground_state": ["The learned potential PET-MAD, first guess at the structure, which DFT may not use (11 atoms): 14 s on 4 vCPUs (AMD EPYC).", "Our DFT code, r²SCAN+rVV10 single point, 4 runs (11 atoms, spin-polarised): from 7 s (60 k-points) to 13 s (245 k-points, light settings) on 16 vCPUs (Intel Xeon), summing to 39 s.", "Our DFT code, r²SCAN+rVV10 single point (11 atoms, 245 k-points, light settings): 17 s on 4 vCPUs (Intel Xeon).", "Our DFT code, r²SCAN+rVV10 relaxation, 6 runs (11 atoms): from 5 s (120 k-points, 2 steps) to 56 s (280 k-points, 10 steps) on 16 vCPUs (Intel Xeon), summing to 2.2 min.", "Our DFT code, r²SCAN+rVV10 single point with band energies, 3 runs (11 atoms, 336 k-points): from 6 s (bands at 15 k-points) to 22 s (bands at 1,633 k-points) on 16 vCPUs (Intel Xeon), summing to 42 s.", "Our DFT code, r²SCAN+rVV10 single point with density of states (11 atoms, 135 k-points, 1,080-point k-mesh for the density of states): 5 s on 16 vCPUs (AMD EPYC).", "Our DFT code, r²SCAN+rVV10+SOC single point with density of states (11 atoms, 135 k-points, 1,080-point k-mesh for the density of states): 43 s on 16 vCPUs (Intel Xeon).", "Our DFT code, r²SCAN+rVV10+SOC single point with band energies (11 atoms, 135 k-points, bands at 13 k-points): 10 s on 16 vCPUs (Intel Xeon).", "Together these used 75 vCPU-minutes."]}}